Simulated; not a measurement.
{"film": "amorphous In–Ga–Zn oxide (In:Ga:Zn = 1:3:2)", "defect": "an added water molecule", "series": "Water molecules in amorphous In–Ga–Zn oxide (In:Ga:Zn = 1:3:2), from site to site", "method": "Plane-wave PAW DFT in our DFT code, at the one k-point (¼, ¼, ¼) and at the film's own fixed lattice. r²SCAN found the structures, with the middle of a smooth cutoff at 330 eV in the searches and then at 540 eV. HSE06, DD-PBE0 and HISS are single points at those structures, at 510 eV. DD-PBE0 has 1/ε∞ = 0.294 of exact exchange, by the film's calculated ε∞, and HISS is a double range-separated hybrid. An even number of electrons was relaxed without spin, and then tested for a lower magnetic state in r²SCAN, but not in the hybrids. \"HSE06, relaxed\" is no single point, but has each structure converged again in HSE06. At each charge DFT relaxed starting structures about the site. Where a first round of those gave a form of the wanted sort, with an even number of electrons, a learned potential proposed more. The lowest form of that sort was taken, which needn't be the lowest in the cell. Where hops were searched, it then settled, step by step, into any lower minimum that it reaches with its charge kept, either over less than 0.2 eV or, if that minimum is no hop away, by a way no higher than its lowest hop. The film wasn't annealed about it. Only the neutral molecule was searched, whole or split into two hydroxyls. For those, each H in turn was also tried on every O within 6 Å of the chosen one, so they needn't be neighbours. The first starts lay within about 3.5 Å of the chosen O, and were followed wherever they relaxed to. No dispersion correction was added, which would lower a molecule's energy in the film. Its turning and rattling are treated as harmonic vibrations, which is crude in a wide void. A formation energy counts from the free molecule at rest. The edges are from a 2×2×2 mesh through Γ. Electrons that spread over more than a quarter of the atoms are the band's, and give no value. Atoms' charges and spins, lengths and harmonic wavenumbers are r²SCAN's, the last with all but the defect's own atoms held. A free energy adds the ideal gases, those atoms' modes and an O₂'s spin states, less the chosen O's three modes for each O of the film that those atoms include or replace, and no other change in the film's vibrations or edges. To see whether the glass itself had relaxed, each of r²SCAN's forms was undone and relaxed, which can miss a gain. A form one hop away wasn't, and may include one. It's the end of a hop that was recorded, and others may end lower. In, Ga and Zn count as bonded to O, F or N within 2.65, 2.35 and 2.5 Å, and to Cl within 0.35 more. Two anions are bonded within 2.1 Å, or 2.3 with Cl. A metal's count of O leaves out an added O₂. Its bond to O is broken or made if it passes that length by 0.15 Å on both sides. Coordinates are in Å from the middle of the defect's anions, or from the O that has most of a lone hole, as are a form's distances to the chosen site and to other forms. The film's change leaves out any atom that is added or taken out, with its bonds.", "film's_making": "The film is modelled by 8 cubic, periodic and stoichiometric cells of 168 atoms, with no surface and no hydrogen of their own. A learned potential cooled each from a melt, at 10 K/ps from 1,900 to 700 K, at no pressure. r²SCAN relaxed the cells to zero pressure, though a cube keeps a shear stress of about 1 GPa, and aged them: it put a vacancy (neutral, and +2) or a proton at each O, or a hydride beside each metal atom, relaxed, undid that and relaxed again, and kept any form that was over 0.04 eV lower with no O–O or metal–metal bond. A wider search can still find lower ones. A sputtered or ALD film isn't made so, and its structure may differ.", "known_errors": "At 30 sites of ten such defects in three compositions, r²SCAN's search was repeated with up to twice the starts and other random shakes. Of their 55 forms, 51 kept their energy within 0.05 eV. The other four differed by 0.3 to 0.5 eV (20 to 35% of r²SCAN's mean gap), two each way, so a search can miss a lower form. In cells four times as large, relaxed again in r²SCAN at the lower cutoff and with no new search, 55 formation energies moved by 0.13 eV, and 39 levels by 0.12 (root mean squares; both about 9% of that gap). Those of charged added O, of two holes and of two trapped electrons moved by up to 0.5. At the same structures, 16 r²SCAN levels differed in VASP by 0.04 eV, and 47 formation energies by 0.08 (root mean squares; 3 and 6% of that gap).", "lab_check": "No energy or level of this defect in an amorphous film was compared with a measurement, so those and their trends with composition are unchecked. In crystals, the enthalpies of making Zn(OH)₂, GaOOH and In(OH)₃ from their metals' oxides and water vapour were compared with measured ones, at 298 K and with r²SCAN's harmonic modes. HSE06's were 20% off (0.14 eV for each H₂O; a root mean square), within our bar of 0.2 eV, DD-PBE0's 19%, HISS's 18% and r²SCAN's 6%. HSE06's changes between metals were off by 97% of the measured changes (0.2 eV), which misses our bar of 50%, mostly as it binds GaOOH's water too weakly. The other hybrids' were about as far off, and r²SCAN's by 25%.", "cell": {"atoms": "In12 Ga36 Zn24 O96", "side_Å": 12.89, "film's_density_g/cm³": 5.48}, "site": "cell 5, site 132, an O that was chosen beside its cell's widest void", "cell's_gap_eV": {"r²SCAN": 1.63, "HSE06": 2.81, "DD-PBE0": 3.96, "HISS": 3.77, "HSE06, relaxed": 2.85}, "charges": [{"charge": "0", "starting_structures": "175", "it_is": "two hydroxyls", "its_anions": [{"atom": "O", "its_metals_(and_how_many_O_each_has)": "Ga at 1.86 Å (5 O), Zn at 1.94 Å (4 O)", "Bader_charge_e": -1.29}, {"atom": "O", "its_metals_(and_how_many_O_each_has)": "Ga at 1.87 Å (5 O)", "Bader_charge_e": -1.3}], "hydrogen": [{"nearest_O_Å": 0.981, "next_O_Å": 1.78, "between_those_O_Å": 2.73, "nearest_O's_metals": "Ga at 1.86 Å (5 O), Zn at 1.94 Å (4 O)", "other_H_Å": 7.921, "Bader_charge_e": 0.63}, {"nearest_O_Å": 0.982, "next_O_Å": 1.89, "between_those_O_Å": 2.87, "nearest_O's_metals": "Ga at 1.87 Å (5 O)", "other_H_Å": 7.921, "Bader_charge_e": 0.6}], "from_the_chosen_site_Å": 8.01, "film's_change": {"furthest_move": "O by 1.16 Å", "move_over_0.5_Å": "6 O, 2 In and 1 Ga", "bonds_broken": "2 In–O, 1 Ga–O and 1 Zn–O", "bonds_made": "2 In–O, 3 Ga–O and 1 Zn–O"}, "its_own_atoms'_wavenumbers_cm⁻¹": [3392, 3383, 1143, 1110, 784, 752, 599, 524, 386, 263, 224, 188], "formation_energy_eV": {"r²SCAN": -1.32, "HSE06": -0.87, "DD-PBE0": -0.83, "HISS": -0.64, "HSE06, relaxed": -0.87}, "to_add_for_a_free_energy_eV": {"against": "0.01 bar of H₂O"}, "lowest_form_of_the_other_sort": {"it_is": "a whole molecule", "its_anions": [{"atom": "O", "its_metals_(and_how_many_O_each_has)": "Ga at 1.99 Å (6 O)", "Bader_charge_e": -1.31}], "hydrogen": [{"nearest_O_Å": 1.005, "next_O_Å": 1.53, "between_those_O_Å": 2.49, "nearest_O's_metals": "Ga at 1.99 Å (6 O)", "other_H_Å": 1.673, "Bader_charge_e": 0.64}, {"nearest_O_Å": 0.999, "next_O_Å": 1.59, "between_those_O_Å": 2.58, "nearest_O's_metals": "Ga at 1.99 Å (6 O)", "other_H_Å": 1.673, "Bader_charge_e": 0.64}], "from_the_chosen_site_Å": 2.52, "film's_change": {"furthest_move": "O by 0.39 Å"}, "atoms_within_3.5_Å_xyz": "O 0.00 0.00 0.00; H -0.49 -0.57 0.66; H 0.84 -0.43 -0.34; Ga 0.28 1.95 0.29; O 2.21 -0.53 -1.01; O -1.40 -1.27 1.76; O -1.13 2.19 -0.94; O -0.85 1.82 1.90; O 0.15 0.59 -2.87; O 1.75 2.13 -1.03; O 1.93 1.67 1.52; Ga 1.82 0.77 -2.28; Ga -1.57 0.30 2.69; O 1.27 -1.16 2.67; Zn 3.19 0.68 0.25; Ga -1.53 1.45 -2.63", "its_own_atoms'_wavenumbers_cm⁻¹": [2995, 2883, 1609, 1079, 877, 777, 421, 346, 207], "formation_energy_eV": {"r²SCAN": -0.72, "HSE06": -0.4, "DD-PBE0": -0.42, "HISS": -0.44, "HSE06, relaxed": -0.4}, "to_add_for_a_free_energy_eV": {"against": "0.01 bar of H₂O"}}}], "two_hydroxyls_over_the_whole_molecule_eV": {"r²SCAN": -0.6, "HSE06": -0.47, "DD-PBE0": -0.41, "HISS": -0.21, "HSE06, relaxed": -0.46}, "note_on_the_runs": "A run of rough relaxations has up to four, with the time of all and the steps of the longest.", "run_times": ["rough r²SCAN relaxations of a search, in our DFT code, 47 runs (168 to 171 atoms): 84 to 3,387 s each on 4 vCPUs (AMD EPYC, Intel Xeon).", "relaxations with a learned potential, and not DFT (171 atoms): 7 s on one shared H100.", "r²SCAN relaxation and single point, in our DFT code, 4 runs (168 to 171 atoms): 183 to 559 s each on 8 vCPUs (AMD EPYC, Intel Xeon).", "single points in HSE06, DD-PBE0, HISS, with the search for lower states, in our DFT code, 2 runs (171 atoms): 44 to 47 s each on one H100.", "HSE06 relaxation and single point, in our DFT code, 2 runs (171 atoms): 26 to 43 s each on one H100.", "r²SCAN force constants by finite differences, in our DFT code, 3 runs (168 to 171 atoms): 573 to 1,017 s each on 8 vCPUs (AMD EPYC, Intel Xeon).", "the molecule H₂O in each method, with its modes, in our DFT code (3 atoms): 141 s on 8 vCPUs (AMD EPYC).", "rough r²SCAN relaxations of a search, in our DFT code (168 atoms): 69 s on 8 vCPUs (AMD EPYC).", "single points in HSE06, DD-PBE0, HISS, with the search for lower states, in our DFT code (168 atoms): 50 s on one H200.", "HSE06 relaxation and single point, in our DFT code (168 atoms): 25 s on one H200.", "single points in r²SCAN, HSE06, DD-PBE0, HISS, with the search for lower states, in our DFT code (168 atoms): 118 s on one H200.", "single points in HSE06, with the search for lower states, in our DFT code (168 atoms): 45 s on one H100."]}